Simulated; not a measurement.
{"material": "amorphous InGaZnO₄", "defect": "interstitial F", "method": "These results are calculated by density functional theory, in the hybrid HSE06 unless a key names another functional. The film is modelled by 6 periodic cells, with no surface, which were chosen from 8 for a low energy and a wide gap. First the learned potential PET-MAD-S 1.6 quenched them from the melt at about 60 K/ps, with springs to keep hot anions from pairing. r²SCAN then aged each by keeping whichever of over 100 local disturbances lowered it, and r²SCAN+rVV10 relaxed it to zero stress. Plain r²SCAN then relaxed its atoms once more. Each site is a random hollow of a cell. The film only relaxes about the defect, and isn't melted or annealed with it, so an impurity that was there during growth may be bonded otherwise. The search can move the defect by a bond or more, and to another place at each charge. Our plane-wave PAW DFT code relaxed each charge at fixed volume and spin, first in r²SCAN (500 eV) from distorted starts and from the neighbouring charges' structures, and then in HSE06 (450 eV) from the best of those, at the k-point (¼, ¼, ¼), with Γ too for the band edges. Spin–orbit coupling and zero-point motion are left out. Charged cells have Kumagai and Oba's correction, and vertical levels that of Gake et al., both in our own code, with the film's dielectric constants from perturbation theory in r²SCAN, at Γ in one to three of its cells.", "known_error": "In our tests, mostly on vacancies, H and main-group guests in oxides and nitrides, a site's thermodynamic level in HSE06 moved by 0.05 eV in VASP at the same structures (root mean square), by 0.2 in a cell four times as large, and by 0.2 with 60% more starts, which moved a mean of six sites by 0.1. Most hardly moved, and a few by 1 eV or more. Those starts moved HSE06's vertical levels by 0.4 eV, and formation energies in both HSE06 and r²SCAN by 0.2, apart from two sites in Si₃N₄. Where we compared them, HSE06's gaps of such cells lay from about 1.5 eV under measured ones (SiO₂ and AlN) to about 1 over (Nb₂O₅), so whether a level near an edge is in a real film's gap isn't settled.", "check_against_measurements": "In HSE06, eleven vertical levels in amorphous oxides were 0.9 eV from measured absorption, photoemission and detrapping energies (root mean square), which misses our bar of 0.6, though an absorption also has the attraction that these leave out. The error in a change was 1.2 eV, against 2.1 for predicting none. HSE06's thermodynamic levels in two silicate glasses failed against redox potentials in melts: under 80% of pairs were in order, and changes were worse than predicting none. A melt compensates each charge and these cells don't, and the errors follow the defect's charge, by about 1 eV for each unit.", "definitions": "A level is the Fermi level at which two relaxed charges are equal in energy, whatever barrier lies between them. A vertical level keeps the atoms of its first charge, and has no attraction between electron and hole. Each method's edges are its own highest filled and lowest empty levels of the same cell with nothing added. They can be tail states, and they and the film's own traps can lie on the miscoordinated atoms that a fast quench leaves. U is the level at which a charge gains an electron less that at which it loses one. It is given only at sites where every carrier is on or beside the defect, so its mean needn't be the difference of the mean levels. A carrier counts as spread if under about half of it lies in a sphere of 15 atoms' volume. So small a cell can't hold a shallow, hydrogen-like state. A state with no unpaired electron is spin-restricted. Each method has its own state of each charge, which is the lowest that it found, except that one with a spread carrier has to be 0.7 eV lower to count, and one with a carrier trapped elsewhere 0.5 eV. Charges that weren't tried can be lower, as the film itself can trap further carriers. A bond is any contact within 0.45 Å of the covalent radii's sum that no third atom bridges at over 80°. Formation energies have the Fermi level at the method's own valence edge, and exchange atoms with F₂ molecules. They leave out what the glass itself gained, where undoing the defect shows a gain. An atom's spin or share is that in its Voronoi cell.", "charges_tried": ["0", "−1"], "site": "1 of 6", "place_angstrom": [0.44, 0.34, 2.52], "the_host_cells_atoms_by_number_of_bonds_in_r2scan": {"Ga": {"4": 6, "5": 8, "6": 1}, "In": {"5": 6, "6": 9}, "O": {"2": 1, "3": 20, "4": 38, "5": 1}, "Zn": {"4": 11, "5": 3, "6": 1}}, "structure_before_relaxing_made_from_the_r2scan_host": {"lattice_angstrom": [[10.942, -0.154, -0.306], [-0.154, 10.827, 0.158], [-0.302, 0.157, 10.75]], "positions_angstrom": {"Ga1": [3.92, 10.62, 8.98], "Ga2": [4.67, 2.75, 1.48], "Ga3": [8.18, 0.43, 5.32], "Ga4": [5.01, 9.77, 6.33], "Ga5": [0.41, 10.18, 9.8], "Ga6": [4.98, 7.7, 8.51], "Ga7": [7.88, 6.59, 10.1], "Ga8": [2.89, 10.76, 1.01], "Ga9": [5.82, 5.01, 3.67], "Ga10": [0.45, 5.38, 10.34], "Ga11": [8.26, 3.6, 6.56], "Ga12": [8.92, 6.56, 2.73], "Ga13": [6.26, 7.88, 3.9], "Ga14": [7.44, 6.81, 6.64], "Ga15": [8.37, 9.06, 1.46], "In16": [-0.2, 1.94, 5.29], "In17": [5.55, 2.37, 5.08], "In18": [5.66, 10.84, 2.97], "In19": [5.35, 5.43, 0.11], "In20": [1.69, 7.91, 7.05], "In21": [1.86, 0.28, 6.72], "In22": [2.35, 1.67, 3.27], "In23": [3.07, 6.03, 2.58], "In24": [0.12, 4.09, 2.6], "In25": [2.75, 7.51, -0.29], "In26": [2.45, 4.02, 5.53], "In27": [0.57, 8.9, 2.4], "In28": [7.82, 9.44, 8.82], "In29": [8.68, 3.73, 10.2], "In30": [10.15, 1.23, 0.97], "O31": [9.84, 9.07, 9.24], "O32": [10.08, 5.34, 3.38], "O33": [4.79, 6.64, 4.02], "O34": [7.09, 9.92, 10.76], "O35": [3.82, 6.34, 9.24], "O36": [3.52, 3.52, 7.54], "O37": [9.29, 3.31, 8.1], "O38": [1.39, 9.42, 11.23], "O39": [9.79, 8.13, 3.26], "O40": [4.58, 4.26, 5.17], "O41": [9.6, 5.67, 9.81], "O42": [1.33, 4.12, 9.21], "O43": [6.87, 3.57, 4.03], "O44": [8.33, 0.29, 7.45], "O45": [0.33, 1.56, 7.42], "O46": [2.93, 1.9, 1.26], "O47": [1.66, 6.07, 0.93], "O48": [4.3, 7.04, 1.15], "O49": [4.81, 9.42, 4.46], "O50": [6.53, 3.07, 7.01], "O51": [3.78, 11.0, 7.17], "O52": [2.11, 4.25, 3.4], "O53": [8.77, 2.26, 5.42], "O54": [2.21, -0.34, 2.62], "O55": [9.93, 10.03, 1.48], "O56": [2.04, 1.89, 5.3], "O57": [8.43, 5.36, 6.09], "O58": [6.29, 0.52, 5.81], "O59": [7.02, 4.96, 10.36], "O60": [2.82, 0.84, 9.75], "O61": [5.72, 6.28, 7.21], "O62": [6.14, 7.41, 10.08], "O63": [4.22, 3.69, 10.53], "O64": [6.76, 8.94, 2.45], "O65": [2.45, 5.96, 6.43], "O66": [1.06, 6.87, 9.0], "O67": [7.18, 8.17, 5.47], "O68": [4.83, 4.52, 2.15], "O69": [5.95, 9.24, 7.88], "O70": [6.26, 1.79, 1.43], "O71": [7.18, 6.3, 3.23], "O72": [4.48, 1.68, 3.42], "O73": [1.47, 9.47, 5.53], "O74": [0.13, 1.08, 10.25], "O75": [8.47, 7.42, 11.72], "O76": [7.66, 0.65, 3.5], "O77": [-0.36, 7.47, 6.56], "O78": [9.75, 10.63, 5.23], "O79": [3.97, 8.96, 9.68], "O80": [1.44, 9.65, 8.36], "O81": [11.18, 1.84, 2.84], "O82": [5.44, 1.08, 9.13], "O83": [4.58, 10.18, 1.33], "O84": [0.31, 4.06, 5.92], "O85": [2.0, 7.68, 3.3], "O86": [8.15, 7.33, 8.29], "O87": [9.11, 3.06, 1.6], "O88": [3.84, 8.24, 6.88], "O89": [8.72, 1.49, -0.64], "O90": [0.32, 3.55, 0.58], "Zn91": [0.23, 3.51, 7.78], "Zn92": [1.79, 2.4, -0.31], "Zn93": [9.68, 1.3, 8.42], "Zn94": [5.19, 4.44, 7.19], "Zn95": [7.72, 2.47, 2.73], "Zn96": [6.65, 0.99, 10.67], "Zn97": [2.66, 5.19, 8.29], "Zn98": [6.65, 1.21, 7.69], "Zn99": [10.31, 8.85, 5.02], "Zn100": [5.57, 8.6, 0.63], "Zn101": [10.29, 5.62, 5.32], "Zn102": [4.0, 2.49, 9.1], "Zn103": [2.89, 9.17, 4.14], "Zn104": [4.2, 6.64, 5.83], "Zn105": [10.15, 7.34, 8.29], "F106": [0.44, 0.34, 2.52]}}, "gap_in_hse06_ev": 2.77, "gap_in_r2scan_ev": 1.57, "levels": [{"charges": "0/−1", "above_valence_edge_in_hse06_ev": 1.71, "below_conduction_edge_in_hse06_ev": 1.06, "above_valence_edge_in_r2scan_ev": 0.89, "notes_on_hse06": ["Here the spin changes on the atoms beside the F, and hardly on the F itself."]}], "vertical_levels": [{"from_charge": "0", "to_charge": "−1", "above_valence_edge_in_hse06_ev": 3.42, "below_conduction_edge_in_hse06_ev": -0.65, "notes_on_hse06": ["Here it lies within the conduction band."]}], "states_in_hse06": [{"charge": "0", "unpaired_electrons": 1, "carriers": "on or beside the defect", "lowest_of_the_charges_tried_at_fermi_levels": "below 1.71 eV", "formation_energy_in_hse06_ev": -0.89, "formation_energy_in_r2scan_ev": -1.26, "bonds_of_the_added_F": "Zn at 2.08, In at 2.09 Å", "atoms_with_most_spin": [{"atom": "O78", "spin": 0.73, "from_the_added_atom_angstrom": 2.5, "bonds": "Ga at 1.91, Zn at 2.01 Å"}, {"atom": "O67", "spin": 0.22, "from_the_added_atom_angstrom": 4.3, "bonds": "Ga at 1.81, Ga at 1.83 Å"}], "unpaired_electrons_tried_in_either_method": [1], "starts": {"HSE06": 1, "r²SCAN": 16}, "largest_force_ev_per_angstrom": 0.038, "relaxed_positions_of_atoms_that_moved_over_0.15_angstrom": {"In16": [-0.15, 2.16, 5.23], "In28": [7.87, 9.45, 8.61], "O44": [8.29, 0.47, 7.53], "O67": [7.01, 7.97, 5.42], "O78": [8.51, 9.42, 6.05], "Zn99": [10.15, 8.76, 5.09], "F106": [-0.63, 0.15, 4.93]}}, {"charge": "−1", "unpaired_electrons": 0, "lowest_of_the_charges_tried_at_fermi_levels": "above 1.71 eV", "formation_energy_in_hse06_ev": 0.81, "formation_energy_in_r2scan_ev": -0.37, "correction_included_in_hse06_ev": 0.04, "bonds_of_the_added_F": "In at 2.08, Zn at 2.12 Å", "other_minima": [{"uncorrected_energy_over_this_in_hse06_ev": 0.13, "unpaired_electrons": 0}], "unpaired_electrons_tried_in_either_method": [0], "starts": {"HSE06": 2, "r²SCAN": 11}, "largest_force_ev_per_angstrom": 0.025, "relaxed_positions_of_atoms_that_moved_over_0.15_angstrom": {"Ga1": [3.74, 10.59, 8.94], "Ga13": [6.16, 7.83, 3.79], "Ga14": [7.36, 6.63, 6.65], "Ga15": [8.31, 9.11, 1.31], "In16": [-0.14, 2.14, 5.21], "In24": [0.17, 4.22, 2.54], "In28": [8.02, 9.44, 8.17], "O44": [8.21, 0.63, 7.64], "O61": [5.69, 6.16, 7.36], "O67": [6.67, 7.86, 5.52], "O78": [8.69, 9.62, 6.11], "O81": [11.27, 2.01, 2.78], "O82": [5.28, 1.04, 9.17], "O89": [8.72, 1.6, -0.49], "Zn93": [9.63, 1.38, 8.59], "Zn98": [6.42, 1.19, 7.7], "Zn99": [10.13, 8.81, 5.14], "F106": [-0.35, 0.14, 4.68]}}]}